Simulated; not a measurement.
{"series": "Core levels of the products of the adsorption of chlorinating gases on hydroxylated monoclinic HfO₂(-111), with 2.3 terminal OH and 2.3 bridging OH per nm²", "what_changes": "the gas", "about": "These values are gathered from the members' own records, and the series may have further members that aren't given here. A pair of members is compared in the methods that have both. The methods disagree on it if two put it in opposite orders, each by more than any stated margin, and it's otherwise too close to tell if one is within that margin. Signs are counted likewise. A percentage is null where the mean size is within the margin. Agreement between methods doesn't show that they're right.", "quantities": [{"quantity": "Cl 2p3/2 binding energy from the clean face's vacuum level, in eV", "methods_and_checks": ["Plane-wave PAW DFT in VASP 6.6.1, as the difference of total energies with and without a core hole, corrected on a surface for the hole's periodic images. Each functional takes the same structure, which r²SCAN+rVV10 in our DFT code relaxed, mostly from a learned potential's proposal. Each element's binding energies are tied to one measured line, so the functionals' agreement on their size shows little, and it's their changes between members that test them. The runs have a frozen core, and on our test molecules r²SCAN's 2p shifts of Al, Si, P and S were on average 6 to 7% larger than all-electron PySCF's, by up to 0.6 eV, and some metals' were off by as large a share or more. A small shift whose initial- and final-state parts nearly cancel can be off by a larger one. A member with unlike atoms of an element gives the sort that its note names. Unless the quantity names an element, that atom can be of another element from one member to the next, as the one that binds comes first. Outside metals each face has its own zero, its vacuum level, so a change of binding energy between faces includes that of their potentials, and spectra wouldn't show it as it stands. Members can differ in their site and coverage, and their own records have the known errors."], "members": [{"member": "HCl", "note": "2p3/2 of Cl, bonded to Hf of the surface; its sort is unchecked against measurements", "r²SCAN": 202.86, "HSE06": 202.85, "PBEsol": 202.94}, {"member": "SOCl2", "note": "2p3/2 of Cl, bonded to Hf of the surface; its sort is unchecked against measurements", "r²SCAN": 203.2, "HSE06": 203.2, "PBEsol": 203.26}], "agreement": {"margin": 0.1, "all methods": {"on_each_member's_sign": {"agree": 2, "disagree": 0}, "on_each_pair's_order": {"agree": 1, "disagree": 0}}, "HSE06 against r²SCAN": {"on_each_member's_sign": {"agree": 2, "disagree": 0}, "on_each_pair's_order": {"agree": 1, "disagree": 0}, "mean_difference": -0.005, "mean_absolute_difference_as_percent_of_the_mean_size": 0.0, "mean_absolute_difference_in_changes_between_members_as_percent_of_their_mean_size": 2.9}, "PBEsol against r²SCAN": {"on_each_member's_sign": {"agree": 2, "disagree": 0}, "on_each_pair's_order": {"agree": 1, "disagree": 0}, "mean_difference": 0.07, "mean_absolute_difference_as_percent_of_the_mean_size": 0.0, "mean_absolute_difference_in_changes_between_members_as_percent_of_their_mean_size": 5.9}}}, {"quantity": "shift of the named atom's line from the free molecule's, in eV", "methods_and_checks": ["Plane-wave PAW DFT in VASP 6.6.1, as the difference of total energies with and without a core hole, corrected on a surface for the hole's periodic images. Each functional takes the same structure, which r²SCAN+rVV10 in our DFT code relaxed, mostly from a learned potential's proposal. Each element's binding energies are tied to one measured line, so the functionals' agreement on their size shows little, and it's their changes between members that test them. The runs have a frozen core, and on our test molecules r²SCAN's 2p shifts of Al, Si, P and S were on average 6 to 7% larger than all-electron PySCF's, by up to 0.6 eV, and some metals' were off by as large a share or more. A small shift whose initial- and final-state parts nearly cancel can be off by a larger one. A member with unlike atoms of an element gives the sort that its note names. Unless the quantity names an element, that atom can be of another element from one member to the next, as the one that binds comes first. Outside metals each face has its own zero, its vacuum level, so a change of binding energy between faces includes that of their potentials, and spectra wouldn't show it as it stands. Members can differ in their site and coverage, and their own records have the known errors."], "members": [{"member": "HCl", "note": "2p3/2 of Cl, bonded to Hf of the surface; counted from free HCl's Cl bonded to H; its sort is unchecked against measurements", "r²SCAN": -4.53, "HSE06": -4.54, "PBEsol": -4.45}, {"member": "SOCl2", "note": "2p3/2 of Cl, bonded to Hf of the surface; counted from free SOCl2's Cl bonded to S; its sort is unchecked against measurements", "r²SCAN": -3.23, "HSE06": -3.25, "PBEsol": -3.17}], "agreement": {"margin": 0.1, "all methods": {"on_each_member's_sign": {"agree": 2, "disagree": 0}, "on_each_pair's_order": {"agree": 1, "disagree": 0}}, "HSE06 against r²SCAN": {"on_each_member's_sign": {"agree": 2, "disagree": 0}, "on_each_pair's_order": {"agree": 1, "disagree": 0}, "mean_difference": -0.015, "mean_absolute_difference_as_percent_of_the_mean_size": 0.4, "mean_absolute_difference_in_changes_between_members_as_percent_of_their_mean_size": 0.8}, "PBEsol against r²SCAN": {"on_each_member's_sign": {"agree": 2, "disagree": 0}, "on_each_pair's_order": {"agree": 1, "disagree": 0}, "mean_difference": 0.07, "mean_absolute_difference_as_percent_of_the_mean_size": 1.8, "mean_absolute_difference_in_changes_between_members_as_percent_of_their_mean_size": 1.5}}}, {"quantity": "shift from the substrate's own line, of a surface atom that the species has changed, in eV", "methods_and_checks": ["Plane-wave PAW DFT in VASP 6.6.1, as the difference of total energies with and without a core hole, corrected on a surface for the hole's periodic images. Each functional takes the same structure, which r²SCAN+rVV10 in our DFT code relaxed, mostly from a learned potential's proposal. Each element's binding energies are tied to one measured line, so the functionals' agreement on their size shows little, and it's their changes between members that test them. The runs have a frozen core, and on our test molecules r²SCAN's 2p shifts of Al, Si, P and S were on average 6 to 7% larger than all-electron PySCF's, by up to 0.6 eV, and some metals' were off by as large a share or more. A small shift whose initial- and final-state parts nearly cancel can be off by a larger one. A member with unlike atoms of an element gives the sort that its note names. Unless the quantity names an element, that atom can be of another element from one member to the next, as the one that binds comes first. Outside metals each face has its own zero, its vacuum level, so a change of binding energy between faces includes that of their potentials, and spectra wouldn't show it as it stands. Members can differ in their site and coverage, and their own records have the known errors."], "members": [{"member": "HCl", "note": "4f7/2 of surface Hf bonded to 6 O, and to Cl of the species; its sort is unchecked against measurements", "r²SCAN": 0.08, "HSE06": 0.09, "PBEsol": 0.08}, {"member": "SOCl2", "note": "4f7/2 of surface Hf bonded to 6 O, and to O of the species; its sort is unchecked against measurements", "r²SCAN": 0.15, "HSE06": 0.17, "PBEsol": 0.15}], "agreement": {"margin": 0.1, "all methods": {"on_each_member's_sign": {"agree": 1, "disagree": 0, "too_close_to_tell": 1}, "on_each_pair's_order": {"agree": 0, "disagree": 0, "too_close_to_tell": 1}}, "HSE06 against r²SCAN": {"on_each_member's_sign": {"agree": 1, "disagree": 0, "too_close_to_tell": 1}, "on_each_pair's_order": {"agree": 0, "disagree": 0, "too_close_to_tell": 1}, "mean_difference": 0.015, "mean_absolute_difference_as_percent_of_the_mean_size": 13.0, "mean_absolute_difference_in_changes_between_members_as_percent_of_their_mean_size": null}, "PBEsol against r²SCAN": {"on_each_member's_sign": {"agree": 1, "disagree": 0, "too_close_to_tell": 1}, "on_each_pair's_order": {"agree": 0, "disagree": 0, "too_close_to_tell": 1}, "mean_difference": 0.0, "mean_absolute_difference_as_percent_of_the_mean_size": 0.0, "mean_absolute_difference_in_changes_between_members_as_percent_of_their_mean_size": null}}}]}